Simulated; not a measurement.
{"formula": "TiO2", "space_group": "I4_1/amd", "property": "relaxed structure and ground state", "method": {"name": "optB86b-vdW", "program": "VASP 6.6.1", "in_general": "The crystal is relaxed with density functional theory in VASP, a plane-wave PAW code, using optB86b-vdW, a nonlocal van der Waals functional, with spin. DFT starts from a learned potential's guess (PET-MAD or PET-OMat) where that lies near the starting structure, and from the starting structure too where the guess goes far. A few collinear magnetic orders are tried wherever a moment survives, and the relaxation keeps the starting symmetry unless such an order lowers it. All this is at 0 K, for perfectly ordered crystals, without zero-point energy, spin–orbit coupling or a Hubbard U. VASP gives the energies, forces and stresses, and our own optimiser moves the atoms and the cell, with the stress corrected for the finite cutoff."}, "values": {"volume_Å3_per_atom": 11.45, "density_g_per_cm3": 3.86, "formation_energy_eV_per_atom": -3.233, "band_gap_eV": 2.06, "least_direct_gap_eV": 2.42, "magnetic_order": "none"}, "structure": {"origin_choice": 2, "cell": {"a": 3.794, "c": 9.543}, "sites": [["Ti", "4a", 0, 0.75, 0.125], ["O", "8e", 0, 0.25, 0.0835]], "relaxed_in": "optB86b-vdW", "starting_structure": "a measured one from the Crystallography Open Database", "before_relaxation": {"space_group": "I4_1/amd", "origin_choice": 2, "cell": {"a": 3.785, "c": 9.52}, "sites": [["Ti", "4a", 0, 0.75, 0.125], ["O", "8e", 0, 0.25, 0.0852]]}}, "measured": ["Measured at 298 K: a = 3.785 Å and c = 9.520 Å (Rezaee et al., CrystEngComm, 2011; COD 7206075). The relaxed volume is 0.7% larger. In the measured cell, the relaxed fractional coordinates put every atom within 0.02 Å of its measured place."], "notes_on_the_results": {"notes": ["Relaxed TiO₂: space group I4_1/amd, 6 atoms in the primitive cell, 11.45 Å³ per atom, 3.86 g/cm³", "Neighbours: Ti has 6 O (4 at 1.94 and 2 at 1.99 Å) [TiO₆ octahedron, angles 78 to 102°]. O has 3 Ti (2 at 1.94 and 1 at 1.99 Å). The shortest Ti–Ti distance is 3.05 Å.", "Formation energy: −3.233 eV per atom, from ω-Ti (space group P6/mmm; optB86b-vdW puts this form 11 meV per atom lower than hcp Ti) and O₂ molecules.", "Magnetism: no moments survive from a start with parallel spins.", "Band gap (optB86b-vdW): 2.06 eV, indirect, from a point near k = (0.44, 0.44, 0) to Γ. The least direct gap is 2.42 eV, at a point near k = (0, 0, 0.56). Here k is in the reciprocal axes of the conventional cell."]}, "run_times": {"this_calculation": ["VASP, optB86b-vdW single point, 2 runs (6 atoms): 30 s (75 k-points, spin-polarised, light settings) and 42 s (288 k-points) on 16 vCPUs.", "The learned potential PET-OMat, finite-difference Hessian to precondition DFT's relaxation (6 atoms): 7 s on 4 vCPUs (Intel Xeon).", "VASP, optB86b-vdW relaxation (6 atoms, 75 k-points, 3 steps): 48 s on 16 vCPUs (AMD EPYC).", "VASP, optB86b-vdW single point with band energies (6 atoms, 147 k-points, bands at 115 k-points): 50 s on 16 vCPUs (AMD EPYC).", "Together these used 46 vCPU-minutes."]}}